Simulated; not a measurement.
{"formula": "Se", "space_group": "C222_1", "property": "orbital make-up of the electronic states", "method": {"name": "r²SCAN+rVV10, with Löwdin's projections of the states", "program": "our DFT code", "known_error": "In our tests on 61 crystals, our DFT code and VASP agreed within 0.05 eV on a centre and 1 point on a share nine times in ten, but another choice of orbitals often changes a share by 10 to 60% of itself, and typically moves a centre by 0.1 eV, or by 0.3 for an early metal's d and 0.7 for a metal's p."}, "notes": ["Our DFT code projects the states on free atoms' orbitals, made orthogonal by Löwdin's method, and our own script averages over energy, so counts and shares are approximate.", "A shell's centre is the mean energy of the middle 80% of its filled states, over all its element's atoms, and its marks are the means around their 10% and 90% points. Its count includes its share of the bonds, so a formally empty shell has one too.", "Energies are from the valence-band top, and states are counted down to −17 eV. A shell may have gaps between its marks, so its centre is a mean and needn't be a level. Weight in a distant band can pull a mark far out, and the centre too.", "The shares of the highest filled and the lowest empty state are means over any states that are degenerate with them. Those within 0.3 eV can differ, since a flatter band nearby can outweigh that state.", "The rest of the states lies in shells that aren't named, such as most elements' outer s, or in no orbital, as between the atoms.", "These states are calculated without spin–orbit coupling, which would split Se 4p.", "The remaining notes are on the crystal's structure and ground state.", "The crystal's relaxation began in space group C2 with 4 atoms in the primitive cell, and ended within 0.03 Å of the higher symmetry of space group C222_1.", "The gap in r²SCAN+rVV10 is typically 20 to 30% too narrow, by our tests."], "caution": "The crystal's structure or ground state is in some doubt; see the notes after the results.", "values": {"filled_shells": {"Se 4p": {"electrons_per_atom": 4.1, "centre_eV": -2.98, "lower_mark_eV": -7.3, "upper_mark_eV": -0.5}}, "shares_within_0.3_eV_of_the_valence_band_top_percent": {"Se 4p": 97, "the rest": 3}, "shares_within_0.3_eV_of_the_conduction_band_bottom_percent": {"Se 4p": 88, "the rest": 12}, "shares_of_the_highest_filled_state_percent": {"Se 4p": 98, "the rest": 2}, "shares_of_the_lowest_empty_state_percent": {"Se 4p": 86, "the rest": 14}}, "structure": {"cell": {"a": 5.477, "b": 8.5, "c": 5.02}, "sites": [["Se", "8c", 0.1932, 0.1049, 0.1689]], "relaxed_in": "r²SCAN+rVV10", "starting_structure": "a calculated one from the Alexandria database"}, "ground_state": {"method": "r²SCAN+rVV10", "program": "our DFT code", "energy_above_hull_meV_per_atom": 39, "magnetic_order": "none"}, "notes_on_the_results": {"notes": ["The remaining notes are on the crystal's structure and ground state.", "Another structure of this formula, a measured one (COD 9008579) in space group P3_221, lies 39 meV per atom below the crystal."]}, "run_times": {"this_property": ["Our DFT code, r²SCAN+rVV10 single point with density of states (4 atoms, 180 k-points, 1,584-point k-mesh for the density of states): 11 s on 16 vCPUs (AMD EPYC)."]}}